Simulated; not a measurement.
{"formula": "Cr2Os3Ir3", "space_group": "Pm", "property": "Mössbauer parameters", "of": {"nucleus": "193Ir"}, "method": {"name": "r²SCAN", "program": "dft", "known_error": "These runs use the DFT code's usual PAW data, as the ground state did."}, "notes": ["The hyperfine field rests on the calculated magnetic order, leaves out its orbital and dipolar parts, which can be as large, and isn't given as a value. It has hardly been tested at this nucleus, and may be several times off.", "Spin–orbit coupling is left out, which can move the gradients at and beside Os and Ir. In our tests it moved some heavy elements' by next to nothing, and Bi's in Bi₂Se₃ by over half.", "The gradients are those of the magnetic state, whose order, uneven filling of the orbitals or slight distortion can give a site a gradient or an asymmetry that the structure's symmetry forbids.", "Where the asymmetry is near 1, the signs and Vzz's axis say little.", "The remaining notes are on the crystal's structure and ground state.", "r²SCAN puts the magnetic metals Cr, Fe and Co too low in energy beside many of their compounds, so one that has been made can seem unstable, most of all where that element is among its competing phases.", "r²SCAN can give a metal moments that are too large, or that the real one lacks, and can choose the wrong order."], "caution": "Some of these results are doubtful; see the notes after them.", "structure": {"cell": {"a": 5.394, "b": 4.27, "c": 5.415, "beta": 119.81}, "sites": [["Cr", "1a", 0, 0, 0], ["Cr", "1b", 0.3317, 0.5, 0.675], ["Os", "1a", 0.0038, 0, 0.5129], ["Os", "1a", 0.49, 0, 0.9966], ["Os", "1b", 0.8362, 0.5, 0.6768], ["Ir", "1a", 0.4949, 0, 0.5063], ["Ir", "1b", 0.3254, 0.5, 0.1648], ["Ir", "1b", 0.8305, 0.5, 0.1647]], "relaxed_in": "r²SCAN", "starting_structure": "a calculated one from the Open Quantum Materials Database"}, "values": {"sites": {"Ir1": {"isomer_shift_mm_per_s": 0.88, "quadrupole_splitting_mm_per_s": 0.62, "Vzz_1e21_V_per_m2": 4.04, "asymmetry": 0.13, "Vzz_axis": "towards a neighbouring Cr", "contact_hyperfine_field_T": null}, "Ir2": {"isomer_shift_mm_per_s": 0.86, "quadrupole_splitting_mm_per_s": -0.83, "Vzz_1e21_V_per_m2": -5.0, "asymmetry": 0.7, "Vzz_axis": "along b", "contact_hyperfine_field_T": null}, "Ir3": {"isomer_shift_mm_per_s": 0.89, "quadrupole_splitting_mm_per_s": -1.12, "Vzz_1e21_V_per_m2": -6.53, "asymmetry": 0.84, "Vzz_axis": "along b", "contact_hyperfine_field_T": null}}, "mean_isomer_shift_mm_per_s": 0.88}, "ground_state": {"method": "r²SCAN", "program": "dft", "energy_above_hull_meV_per_atom": 54, "magnetic_order": "antiferromagnetic", "kind_of_order_is_decided_in_this_method": false}, "notes_on_the_results": {"notes": ["The parameters are for atoms at rest. Velocities are for the γ ray of 73 keV. The splitting has the sign of eQVzz, for the ground level's tabulated quadrupole moment Q of +751 mb (Stone, IAEA, INDC(NDS)-0833, 2021). A site's number counts its element's sites in the structure's order.", "At Ir1, a coarser mesh of k-points changes the quadrupole splitting by 0.04 mm/s.", "At Ir1 the calculation gives a contact hyperfine field of size 11.4 T.", "At Ir2 the calculation gives a contact hyperfine field of size 14.2 T.", "At Ir3 the calculation gives a contact hyperfine field of size 13.7 T.", "By Löwdin's projections in the DFT code, Ir1's d orbitals hold 7.85 electrons, and dxy + dx²−y² − (dxz + dyz)/2 − dz² is −0.03, with z along the axis of Vzz; Ir2's d orbitals hold 7.83 electrons, and dxy + dx²−y² − (dxz + dyz)/2 − dz² is +0.03, with z along the axis of Vzz; Ir3's d orbitals hold 7.84 electrons, and dxy + dx²−y² − (dxz + dyz)/2 − dz² is +0.01, with z along the axis of Vzz. These counts move charge from anions to cations, so they compare only between sites with like neighbours, and to about 0.03 electron. A positive imbalance makes Vzz more positive, but uneven p orbitals, which aren't counted, often outweigh it.", "The isomer shift is against Ir metal, from the density at the nucleus by a straight line that is fitted to the measured shifts of 7 sites. So few sites make the known error itself unsure, and five of them are complex ions, which we calculated in salts of our own choice.", "The remaining notes are on the crystal's structure and ground state.", "The magnetic order is undecided, since the lowest states are too close to rank with confidence."]}, "run_times": {"this_property": ["r²SCAN single point with electric field gradients (16 atoms, 960 k-points, spin-polarised): 5.1 min on 60 vCPUs (Intel Xeon).", "r²SCAN single point with electric field gradients on a coarser k-mesh as a check (16 atoms, 432 k-points, spin-polarised): 3.2 min on 16 vCPUs (Intel Xeon).", "r²SCAN single point (16 atoms, 450 k-points, spin-polarised): 5.9 min on 16 vCPUs (Intel Xeon).", "Together these used 7.5 vCPU-hours."]}}